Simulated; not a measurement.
{"formula": "Gd3RuO7", "space_group": "Cmc2_1", "property": "vacancy", "of": {"defect": "O vacancy", "charge": 0}, "method": {"name": "r²SCAN supercell, relaxed in a fixed cell", "program": "dft", "known_error": "In 25 pure metals the vacancy's energy was 0.3 eV from the measured one on average and up to 1.1 eV off, and O's in twelve oxides 0.8 eV and up to 1.9; no alloy or metallic compound was checked, and of magnetic compounds only two oxides, whose O vacancies were 0.3 and 0.9 eV too high."}, "notes": ["Only the neutral defect was calculated, though in a crystal with a gap a charged one may cost less.", "An element's sites are numbered in the order in which the structure lists them.", "The remaining notes are on the crystal's structure and ground state.", "r²SCAN can choose the wrong magnetic order, or give one to a crystal that really has none."], "caution": "The crystal's structure or ground state is in some doubt; see the notes after the results.", "structure": {"cell": {"a": 10.626, "b": 7.397, "c": 7.38}, "sites": [["Gd", "4a", 0, 0.0333, 0], ["Gd", "8b", 0.2247, 0.2984, 0.2572], ["Ru", "4a", 0, 0.4988, 0.5088], ["O", "4a", 0, 0.416, 0.2586], ["O", "8b", 0.1255, 0.3063, 0.9695], ["O", "8b", 0.1304, 0.3254, 0.5485], ["O", "8b", 0.1327, 0.0243, 0.2569]], "relaxed_in": "r²SCAN", "starting_structure": "a calculated one from the Materials Project"}, "values": {"formation_energy_with_its_atom_put_in_its_element_eV": null, "element_as": null, "change_of_net_moment_muB": null}, "ground_state": {"method": "r²SCAN", "program": "dft", "energy_above_hull_meV_per_atom": 0, "magnetic_order": "ferrimagnetic", "kind_of_order_is_decided_in_this_method": false}, "notes_on_the_results": {"notes": ["Its energy isn't settled. Of the 49 atoms over 5.1 Å away, it moves 4 by more than the 0.5 Å that is allowed. The largest such move is O's 0.66 Å, so the supercell may be too small for it, or the crystal unstable. In a supercell of 88 atoms that repeats every 10.4 Å, the calculation gave 2.69 eV for the vacancy on O4, against O₂ molecules. That is after 0.24 eV was taken off, by an estimate, for electrons or holes that crowd the bands. The vacancy is set against the supercell relaxed without it, which lies 0.02 eV above the undistorted crystal. The cell's net moment changed by −0.46 μB. A lone vacancy's energy in this crystal may be very different, so nothing here counts as a value. A learned potential (PET-OMat) gave DFT its first guess.", "The remaining notes are on the crystal's structure and ground state.", "The crystal's relaxation began in space group Cmcm with 22 atoms in the primitive cell, and didn't keep that symmetry.", "The magnetic order is undecided, since the lowest states are too close to rank with confidence.", "Without a U, the gap in r²SCAN of a compound with moments on an open d shell can be several times too narrow.", "The ground state leaves out spin–orbit coupling, which is strong on Ru, and can change or remove the moments, and with them the order and any gap."]}, "run_times": {"this_property": ["The learned potential PET-OMat, relaxations of a supercell with a vacancy (87 atoms, 14 defect positions): 3.9 min on 16 vCPUs (AMD EPYC).", "r²SCAN relaxation in a fixed cell, 26 runs (12 k-points, spin-polarised): from 3.9 min (88 atoms, 6 steps) to 12 min (87 atoms, 17 steps) on 16 vCPUs, summing to 3.1 h.", "r²SCAN single point, 58 runs (spin-polarised): from 28 s (22 atoms, 48 k-points) to 12 min (87 atoms, 45 k-points) on 16 vCPUs (AMD EPYC), summing to 4.4 h.", "Together these used 121 vCPU-hours.", "Its runs, timed or not, include those on the perfect crystal, but not any shared ones behind its element's energy."]}}